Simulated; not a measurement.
{"formula": "Li5IrO6", "space_group": "C2/m", "property": "Bader charges", "method": {"name": "r²SCAN, with Bader's analysis of the density", "program": "our DFT code", "known_error": "In our tests on over 100 crystals, our DFT code's and VASP's mean charges of an element differed by 0.01 e in the median, and by about 0.3 e at most, in perchlorates, where our DFT code's match a calculation with all the electrons."}, "notes": ["Sites are numbered by element in the order of the structure's list, and are given only where an element's atoms differ by 0.05 e or more.", "A Bader charge is not an oxidation state: in a salt it's usually smaller, and in an alloy it also counts how the atoms share the space.", "Our own script averages the atoms' charges, and gives any maximum of the density on a bond between two like atoms of a non-metal or metalloid to those atoms.", "Electrons between the atoms, as in an electride, count as an atom's unless the density has a maximum there.", "The values leave out spin–orbit coupling.", "The remaining notes are on the crystal's structure and ground state.", "Without a U, r²SCAN can turn an insulating oxide or halide with moments into a metal.", "The magnetic orders were compared without spin–orbit coupling, which is strong on Ir, and can change which is lowest.", "r²SCAN can give a metal moments that are too large, or that the real one lacks, and can choose the wrong order."], "values": {"mean_charges_e": {"Li": 0.9, "Ir": 2.39, "O": -1.15}, "charges_of_unlike_sites_e": {"O1": -1.11, "O2": -1.17}, "mean_basin_volumes_Å3": {"Li": 2.8, "Ir": 9.9, "O": 13.1}}, "structure": {"cell": {"a": 5.027, "b": 8.701, "c": 4.977, "beta": 109.99}, "sites": [["Li", "2a", 0, 0, 0], ["Li", "4g", 0, 0.3212, 0], ["Li", "4h", 0, 0.1678, 0.5], ["Ir", "2d", 0, 0.5, 0.5], ["O", "4i", 0.2709, 0, 0.732], ["O", "8j", 0.234, 0.345, 0.7373]], "relaxed_in": "r²SCAN", "starting_structure": "a calculated one from the Alexandria database"}, "ground_state": {"method": "r²SCAN", "program": "our DFT code", "energy_above_hull_meV_per_atom": 0, "magnetic_order": "ferromagnetic"}, "run_times": {"this_property": ["Our DFT code, r²SCAN single point with Bader charges (12 atoms, 1,280 k-points, spin-polarised): 32 s on 16 vCPUs (AMD EPYC)."]}}